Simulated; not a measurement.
{"series": "La on C's site in different crystals, at a charge of −1, as a scatterer of heat", "what_changes": "the host, in order of its own conductivity", "about": "These values are gathered from the members' own records, and the series may have further members that aren't given here. A pair of members is compared in the methods that have both. The methods disagree on it if two put it in opposite orders, each by more than any stated margin, and it's otherwise too close to tell if one is within that margin. Signs are counted likewise. A percentage is null where the mean size is within the margin. Agreement between methods doesn't show that they're right.", "quantities": [{"quantity": "the thermal resistivity that 1e20 defects per cm³ add at 300 K, in m K/kW", "methods_and_checks": ["Each value is from VASP's force constants in that method, our T-matrix for one defect, and phono3py's Boltzmann equation, with our own sum over the three lowest branches. HSE06 and PBEsol take part of their force constants from r²SCAN, so the three aren't independent. Scattering by free carriers is left out, and for dopants that give them the measured added resistivity is typically four times r²SCAN's. For other impurities r²SCAN's is typically off by a factor of 1.6, either way. Both missed our pass mark of 1.5. Defects nearly always lower the conductivity, so the tally of signs says little here."], "members": [{"member": "4H-SiC", "note": "It's at 2b (0.3333, 0.6667, 0.4381). In r²SCAN the guest has moved 0.7 Å off the site of the C that it replaces, so it isn't a plain substitution.", "r²SCAN": 7.24, "HSE06": 7.12, "PBEsol": 7.85}, {"member": "diamond", "r²SCAN": 2.23, "HSE06": 2.03, "PBEsol": 2.18}], "agreement": {"all methods": {"on_each_member's_sign": {"agree": 2, "disagree": 0}, "on_each_pair's_order": {"agree": 1, "disagree": 0}}, "HSE06 against r²SCAN": {"on_each_member's_sign": {"agree": 2, "disagree": 0}, "on_each_pair's_order": {"agree": 1, "disagree": 0}, "mean_difference": -0.16, "mean_absolute_difference_as_percent_of_the_mean_size": 3.4, "mean_absolute_difference_in_changes_between_members_as_percent_of_their_mean_size": 1.6}, "PBEsol against r²SCAN": {"on_each_member's_sign": {"agree": 2, "disagree": 0}, "on_each_pair's_order": {"agree": 1, "disagree": 0}, "mean_difference": 0.28, "mean_absolute_difference_as_percent_of_the_mean_size": 7.0, "mean_absolute_difference_in_changes_between_members_as_percent_of_their_mean_size": 13.2}}}, {"quantity": "the fall in the conductivity, as a mean over directions, at 300 K with 1e20 defects per cm³, in per cent", "methods_and_checks": ["Each value is from VASP's force constants in that method, our T-matrix for one defect, and phono3py's Boltzmann equation, with our own sum over the three lowest branches. HSE06 and PBEsol take part of their force constants from r²SCAN, so the three aren't independent. Scattering by free carriers is left out, and for dopants that give them the measured added resistivity is typically four times r²SCAN's. For other impurities r²SCAN's is typically off by a factor of 1.6, either way. Both missed our pass mark of 1.5. Defects nearly always lower the conductivity, so the tally of signs says little here."], "members": [{"member": "4H-SiC", "note": "It's at 2b (0.3333, 0.6667, 0.4381). In r²SCAN the guest has moved 0.7 Å off the site of the C that it replaces, so it isn't a plain substitution.", "r²SCAN": 74.9, "HSE06": 76.4, "PBEsol": 76.5}, {"member": "diamond", "r²SCAN": 83.4, "HSE06": 83.6, "PBEsol": 82.9}], "agreement": {"margin": 1.0, "all methods": {"on_each_member's_sign": {"agree": 2, "disagree": 0}, "on_each_pair's_order": {"agree": 1, "disagree": 0}}, "HSE06 against r²SCAN": {"on_each_member's_sign": {"agree": 2, "disagree": 0}, "on_each_pair's_order": {"agree": 1, "disagree": 0}, "mean_difference": 0.85, "mean_absolute_difference_as_percent_of_the_mean_size": 1.1, "mean_absolute_difference_in_changes_between_members_as_percent_of_their_mean_size": 15.3}, "PBEsol against r²SCAN": {"on_each_member's_sign": {"agree": 2, "disagree": 0}, "on_each_pair's_order": {"agree": 1, "disagree": 0}, "mean_difference": 0.55, "mean_absolute_difference_as_percent_of_the_mean_size": 1.3, "mean_absolute_difference_in_changes_between_members_as_percent_of_their_mean_size": 24.7}}}, {"quantity": "the guest's mean stiffness against being moved alone, as a change in per cent from that of the atom that it replaces", "methods_and_checks": ["Each value is from VASP's force constants in that method, our T-matrix for one defect, and phono3py's Boltzmann equation, with our own sum over the three lowest branches. HSE06 and PBEsol take part of their force constants from r²SCAN, so the three aren't independent. Scattering by free carriers is left out, and for dopants that give them the measured added resistivity is typically four times r²SCAN's. For other impurities r²SCAN's is typically off by a factor of 1.6, either way. Both missed our pass mark of 1.5."], "members": [{"member": "4H-SiC", "note": "It's at 2b (0.3333, 0.6667, 0.4381). In r²SCAN the guest has moved 0.7 Å off the site of the C that it replaces, so it isn't a plain substitution.", "r²SCAN": -38.0, "HSE06": -37.0, "PBEsol": -38.0}, {"member": "diamond", "r²SCAN": -24.0, "HSE06": -28.0, "PBEsol": -27.0}], "agreement": {"margin": 2.0, "all methods": {"on_each_member's_sign": {"agree": 2, "disagree": 0}, "on_each_pair's_order": {"agree": 1, "disagree": 0}}, "HSE06 against r²SCAN": {"on_each_member's_sign": {"agree": 2, "disagree": 0}, "on_each_pair's_order": {"agree": 1, "disagree": 0}, "mean_difference": -1.5, "mean_absolute_difference_as_percent_of_the_mean_size": 8.1, "mean_absolute_difference_in_changes_between_members_as_percent_of_their_mean_size": 35.7}, "PBEsol against r²SCAN": {"on_each_member's_sign": {"agree": 2, "disagree": 0}, "on_each_pair's_order": {"agree": 1, "disagree": 0}, "mean_difference": -1.5, "mean_absolute_difference_as_percent_of_the_mean_size": 4.8, "mean_absolute_difference_in_changes_between_members_as_percent_of_their_mean_size": 21.4}}}]}